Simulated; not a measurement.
{"formula": "InAlSb2", "space_group": "I-42d", "property": "core-level binding energy in X-ray photoemission", "of": {"line": "Al 2p3/2"}, "method": {"name": "HSE06 without the valence electrons' spin–orbit coupling, with a core electron taken out of one atom in a supercell of 64 atoms, and the valence electrons relaxed (ΔSCF)", "program": "dft", "known_error": "In our tests without moments, this calculation in HSE06 missed 25 measured lines of B to Ti by 0.45 eV on average, mostly on the low side."}, "notes": ["The hole leaves the supercell charged. The DFT code adds 0.14 eV for its periodic images, with the electrons' permittivity of 11.8 to 12.0 that it gives in r²SCAN.", "Counted from the valence band's top, an energy tells as much of that top as of the atom's charge, and a spectrum that is counted from the Fermi level would lie higher.", "If the valence band's top is mainly of the p states of Sb, spin–orbit coupling would raise it, and the energy with it, by tenths of an eV.", "The energies are the calculation's own, with no measured line to set their scale. In the supercell, the DFT code's search for a lower state of the electrons was off. Satellites, vibrations and surfaces are left out.", "The remaining notes are on the crystal's structure and ground state.", "Without spin–orbit coupling, a narrow gap in r²SCAN+rVV10 of a compound of Sb, Te, Hg or Tl can be too wide as well as too narrow.", "With spin–orbit coupling a gap in r²SCAN+rVV10 is usually too narrow, so it needn't be nearer the real one than the gap without."], "values": {"binding_energy_from_the_valence_band_top_eV": 72.99, "counted_from": "the valence band's top"}, "structure": {"cell": {"a": 6.335, "c": 12.634}, "sites": [["In", "4a", 0, 0, 0], ["Al", "4b", 0, 0, 0.5], ["Sb", "8d", 0.271, 0.25, 0.125]], "relaxed_in": "r²SCAN+rVV10", "starting_structure": "a calculated one from the Alexandria database"}, "ground_state": {"method": "r²SCAN+rVV10", "program": "dft", "energy_above_hull_meV_per_atom": 0, "magnetic_order": "none"}, "notes_on_the_results": {"notes": ["The same calculation in plain r²SCAN gives 74.65 eV. Part of that difference is the core's own, and alike in all of the element's crystals."]}, "run_times": {"this_property": ["HSE06 single point (8 atoms, 72 k-points): 25 s on 16 vCPUs (AMD EPYC).", "r²SCAN DFPT permittivity and Born charges with their ground state (8 atoms, 147 k-points, 8×8×8 k-mesh for the density and further k-points of its own for the field's response): 43 s on 16 vCPUs (AMD EPYC).", "pydefect, image-charge correction: 3 s on 4 vCPUs (Intel Xeon).", "HSE06 ΔSCF core-level binding energy from a ground state and a spin-polarised core-hole run (64 atoms, 9 k-points): 75 min on 32 vCPUs (Intel Xeon).", "r²SCAN+rVV10 single point (8 atoms, 72 k-points): 6 s on 4 vCPUs (AMD EPYC).", "r²SCAN single point (8 atoms, 72 k-points): 8 s on 4 vCPUs (AMD EPYC).", "r²SCAN ΔSCF core-level binding energy from a ground state and a spin-polarised core-hole run (64 atoms, 9 k-points): 3.4 min on 16 vCPUs (AMD EPYC).", "Together these used 41 vCPU-hours."]}}